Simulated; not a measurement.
{"formula": "Li2EuGeO2S2", "space_group": "C2", "property": "magnetic ground state among collinear orders", "method": {"name": "r²SCAN", "program": "dft", "known_error": "On compounds whose moments are Eu's in our tests, it told rightly whether a magnet has a net moment or is an antiferromagnet in 40 of 65, gave a net moment to 25 of the 51 antiferromagnets, and gave moments to all 6 that have no magnetic order. Its competing phases and elements may have used any of our builds. Put on one zero, their energies agreed within 0.13 meV per atom in nine of ten, but about one magnetic run in fifty ended in another state."}, "notes": ["The moments are spins alone, and a site's is that within a sphere whose radius is about 0.4 of its atom's shortest bond.", "r²SCAN can make the volume of a compound of divalent Eu 5% too small.", "r²SCAN puts europium's filled 4f states too high, so the real gap may be much wider than r²SCAN's."], "caution": "Some of these results are doubtful; see the notes after them.", "values": {"magnetic_order": "ferromagnetic", "kind_of_order_is_decided_in_this_method": false, "net_moment_μB_per_formula_unit": 7.0, "magnetisation_T": 0.61, "site_moments_μB": {"Eu": 6.72}, "list_of_orders": [{"order": "parallel spins", "energy_meV_per_magnetic_atom": 0}, {"order": "spins opposed in none of the Eu–Eu pairs at 5.48 Å and all at 5.83 Å", "energy_meV_per_magnetic_atom": 1.0}, {"order": "spins opposed in half of the Eu–Eu pairs at 5.48 Å and all at 5.83 Å", "energy_meV_per_magnetic_atom": 1.5}, {"order": "spins opposed in half of the Eu–Eu pairs at 5.48 Å and none at 5.83 Å", "energy_meV_per_magnetic_atom": 1.7}, {"order": "spins opposed in all of the Eu–Eu pairs at 5.48 Å and all at 5.83 Å", "energy_meV_per_magnetic_atom": 1.8}]}, "structure": {"cell": {"a": 9.419, "b": 5.593, "c": 5.833, "beta": 120.25}, "sites": [["Li", "4c", 0.2432, 0, 0.6618], ["Eu", "2a", 0, 0.9265, 0], ["Ge", "2b", 0, 0.5515, 0.5], ["O", "4c", 0.1323, 0.7283, 0.4365], ["S", "4c", 0.1426, 0.3195, 0.8501]], "relaxed_in": "r²SCAN", "starting_structure": "a calculated one from the Open Quantum Materials Database"}, "ground_state": {"method": "r²SCAN", "program": "dft", "energy_above_hull_meV_per_atom": 78}, "notes_on_the_results": {"notes": ["By their coarse meshes of k-points, the list's energies can be several meV off.", "The magnetic order is undecided, since the lowest states are too close to rank with confidence. One of them has opposed spins and no net moment, and the values are for another.", "This is the lowest state found from six collinear starts. The list's distances and energies, per Eu, are from rougher runs with fewer k-points, on the structure relaxed from parallel spins. With the full k-points, and relaxed only where that promised a gain, the best other state lies 1.0 meV per Eu higher. The gap depends on the order: in r²SCAN and on the same k-points, another state, with opposed spins and no net moment, has a gap that is 0.10 eV wider. The list leaves out further states, from +2.0 up."]}}